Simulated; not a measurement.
{"formula": "Rb2ZrF6", "space_group": "P-3m1", "property": "Seebeck coefficient against doping and temperature", "of": {"carriers": "electrons"}, "method": {"name": "Boltzmann equation at a constant relaxation time, on HSE06's bands with spin–orbit coupling, as our own script fitted them to its levels and r²SCAN's", "program": "The DFT code and BoltzTraP2 26.3.1", "known_error": "In our only tests with gaps over 1 eV in r²SCAN, on three oxides and TiCoSb, whose gaps reach 2.2 eV, it fell short of all 14 measured coefficients, typically by a third."}, "notes": ["BoltzTraP2 interpolated the bands from 40 k-points that symmetry leaves distinct, and misses further points near the edges by about 2 meV.", "Each mass is that of one parabolic band with as many electrons and the same conductivity or Seebeck coefficient.", "The values without an axis are for grains of all orientations side by side.", "While one sign of carrier conducts, the coefficient depends on how the relaxation time changes with energy, and not on its length. The second set of values has scattering in proportion to the density of states, which in doped crystals missed measurements by more, nearly always falling short, and sometimes had the wrong sign.", "Doping only moves the Fermi level in the static crystal's bands, which is crude at 10²¹ per cm³. Phonon drag and polarons are left out, and whether the crystal can be so doped or so heated isn't calculated.", "The remaining notes are on the crystal's structure and ground state.", "The gap of a halide in r²SCAN is typically 25 to 35% too narrow, by our tests."], "caution": "Some of these results are doubtful; see the notes after them.", "values": {"net_doping_per_cm3": [1e+18, 1e+19, 1e+20, 1e+21], "seebeck_coefficient_microvolt_per_K": {"300 K": [-702, -505, -312, -150], "600 K": [-811, -613, -415, -223], "900 K": [-851, -652, -454, -256]}, "seebeck_coefficient_with_scattering_by_density_of_states_microvolt_per_K": {"300 K": [-606, -408, -215, -54], "600 K": [-727, -529, -332, -143], "900 K": [-792, -596, -399, -205]}, "seebeck_coefficient_by_axis_microvolt_per_K": {"a": {"300 K": [-683, -486, -293, -137], "600 K": [-814, -616, -418, -231], "900 K": [-860, -662, -464, -268]}, "c": {"300 K": [-720, -522, -328, -160], "600 K": [-809, -610, -412, -217], "900 K": [-842, -644, -445, -247]}}, "conductivity_over_relaxation_time_1e18_per_ohm_m_s": {"300 K": [0.0045, 0.045, 0.43, 3.4], "600 K": [0.0023, 0.023, 0.23, 2.1], "900 K": [0.0015, 0.015, 0.14, 1.4]}, "conductivity_over_relaxation_time_by_axis_1e18_per_ohm_m_s": {"a": {"300 K": [0.0032, 0.032, 0.3, 2.2], "600 K": [0.0016, 0.016, 0.15, 1.4], "900 K": [0.001, 0.01, 0.1, 0.94]}, "c": {"300 K": [0.007, 0.07, 0.69, 6.0], "600 K": [0.0039, 0.039, 0.39, 3.5], "900 K": [0.0024, 0.024, 0.23, 2.2]}}, "fermi_level_above_the_conduction_band_bottom_eV": {"300 K": [-0.15, -0.09, -0.02, 0.05], "600 K": [-0.38, -0.25, -0.14, -0.01], "900 K": [-0.63, -0.45, -0.27, -0.09]}, "conductivity_mass_in_electron_masses": {"300 K": [6.3, 6.3, 6.5, 8.2], "600 K": [12, 12, 12, 14], "900 K": [19, 19, 19, 21]}, "seebeck_mass_in_electron_masses": {"300 K": [5.0, 5.1, 5.2, 6.1], "600 K": [5.9, 5.9, 5.9, 5.8], "900 K": [5.3, 5.3, 5.3, 5.1]}, "highest_power_factor_over_relaxation_time_1e10_W_per_m_K2_s": {"300 K": 7.7, "600 K": 10, "900 K": 8.9}, "doping_at_that_power_factor_per_cm3": {"300 K": 1e+21, "600 K": 1e+21, "900 K": 1e+21}, "seebeck_coefficient_at_that_power_factor_microvolt_per_K": {"300 K": -150, "600 K": -223, "900 K": -256}, "gap_of_these_bands_eV": 9.12}, "structure": {"cell": {"a": 6.124, "c": 4.766}, "sites": [["Rb", "2d", "1/3", "2/3", 0.3019], ["Zr", "1a", 0, 0, 0], ["F", "6i", 0.1592, 0.8408, 0.7691]], "relaxed_in": "r²SCAN", "starting_structure": "a measured one from the Crystallography Open Database"}, "ground_state": {"method": "r²SCAN", "program": "dft", "energy_above_hull_meV_per_atom": 0, "magnetic_order": "none"}, "notes_on_the_results": {"notes": ["The electrons are so heavy that they may hop rather than move in bands, which the calculation assumes.", "The bands are r²SCAN's, corrected by a fit to HSE06's own levels at 53 k-points. Near the edges the fit misses a point that is left out of it by about 1 meV, on average.", "The bands have a gap of 9.12 eV, against a gap of 7.60 eV in r²SCAN with spin–orbit coupling.", "Within 0.3 eV of their bottom, the conduction bands have minima at Γ (one valley), at Γ (one valley, 0.09 eV higher) and at Γ (one valley, 0.15 eV higher).", "The highest power factor is sought among the dopings of 10¹⁷ to 10²¹ per cm³ that give the coefficient the carriers' own sign, and leave the Fermi level within 0.5 eV of the gap. At 300, 600 and 900 K it is still rising at one of those limits."]}, "run_times": {"this_property": ["r²SCAN+SOC single point with band energies, 2 runs (9 atoms, 80 k-points): 10 s (bands at 37 k-points) and 14 s (bands at 48 k-points) on 16 vCPUs (AMD EPYC).", "r²SCAN+SOC single point with band energies, 2 runs (9 atoms, 80 k-points): 11 s (bands at 4 k-points) and 13 s (bands at 10 k-points) on 4 vCPUs (AMD EPYC).", "Gaussian-process model of a hybrid's correction to the bands, 3 runs: 1 to 2 s each on 4 vCPUs (AMD EPYC), summing to 5 s.", "HSE06+SOC single point with band energies, 2 runs (9 atoms, 36 k-points, light settings): 64 s (bands at 19 k-points) and 85 s (bands at 24 k-points) on 16 vCPUs (AMD EPYC).", "BoltzTraP2, band interpolation and Boltzmann transport (9 atoms, 16 bands, 40 irreducible k-points): 8 s on 4 vCPUs (AMD EPYC).", "BoltzTraP2, band interpolation and search for valleys (9 atoms, 16 bands, 40 irreducible k-points): 3 s on 4 vCPUs (AMD EPYC).", "Together these used 49 vCPU-minutes."]}}